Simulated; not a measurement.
{"series": "Decomposition of Ir(chd)(L) in the gas", "what_changes": "the ligand L", "about": "These values are gathered from the members' own records, and the series may have further members that aren't given here. A pair of members is compared in the methods that have both. The methods disagree on it if two put it in opposite orders, each by more than any stated margin, and it's otherwise too close to tell if one is within that margin. Signs are counted likewise. A percentage is null where the mean size is within the margin. Agreement between methods doesn't show that they're right.", "quantities": [{"quantity": "log10 of the forward rate per second of the first step of decomposition, or of a ceiling on it, at 300 °C", "methods_and_checks": ["Single points in Gaussian bases in the DFT code, on PBE0-D3(BJ) structures, for the single steps that a search with the learned potential OrbMol-v2 found likeliest. Saddles have transition-state theory's rates, and bonds that break without one a ceiling, from rejoining at every collision. The rates are for 10 Pa of the vapour in 100 Pa of N2, and are forward ones alone, so less is lost where the products rejoin. Surfaces, chains and routes of several steps aren't counted, and can be far faster. Against 5 measured rates of silanes' and aluminium alkyls' eliminations at high pressure, the rates were off by a mean factor of 18.1 in ωB97M-V, 19.8 in PBE0-D3(BJ) and 86.0 in r²SCAN-D4. As free-energy barriers, in ωB97M-V, 8 differences between them of over 0.2 eV (0.68 on average) were 29% off, and 100% had the right sign. So ωB97M-V missed our pass mark (tenfold, with differences under 50% off and 85% right in sign). No transition metal's rate was checked, nor the slowing at low pressure."], "members": [{"member": "Ir(EtCp)(chd)", "note": "In ωB97M-V at 300 °C the fastest is Ir(EtCp)(chd) → Ir(cyclo[C(CH2)CHCHCHCH])(chd) + CH3, which has only a ceiling. It's for single molecules, with no oligomer counted. Its own record has doubts.", "ωB97M-V": -12.1, "PBE0-D3(BJ)": -10.7, "r²SCAN-D4": -7.8, "ωB97M(2)": -12.3, "CCSD(T)": -11.6}, {"member": "Ir(MeCp)(chd)", "note": "In ωB97M-V at 300 °C the fastest is Ir(MeCp)(chd) → IrH(chd) + cyclo[C(CH2)CHCHCHCH], which has only a ceiling. It's for single molecules, with no oligomer counted. Its own record has doubts.", "ωB97M-V": -14.9, "PBE0-D3(BJ)": -14.8, "r²SCAN-D4": -12.8, "ωB97M(2)": -16.7, "CCSD(T)": -13.8}], "agreement": {"margin": 0.5, "all methods": {"on_each_member's_sign": {"agree": 2, "disagree": 0}, "on_each_pair's_order": {"agree": 1, "disagree": 0}}, "PBE0-D3(BJ) against ωB97M-V": {"on_each_member's_sign": {"agree": 2, "disagree": 0}, "on_each_pair's_order": {"agree": 1, "disagree": 0}, "mean_difference": 0.75, "mean_absolute_difference_as_percent_of_the_mean_size": 5.6, "mean_absolute_difference_in_changes_between_members_as_percent_of_their_mean_size": 46.4}, "r²SCAN-D4 against ωB97M-V": {"on_each_member's_sign": {"agree": 2, "disagree": 0}, "on_each_pair's_order": {"agree": 1, "disagree": 0}, "mean_difference": 3.2, "mean_absolute_difference_as_percent_of_the_mean_size": 23.7, "mean_absolute_difference_in_changes_between_members_as_percent_of_their_mean_size": 78.6}, "ωB97M(2) against ωB97M-V": {"on_each_member's_sign": {"agree": 2, "disagree": 0}, "on_each_pair's_order": {"agree": 1, "disagree": 0}, "mean_difference": -1.0, "mean_absolute_difference_as_percent_of_the_mean_size": 7.4, "mean_absolute_difference_in_changes_between_members_as_percent_of_their_mean_size": 57.1}, "CCSD(T) against ωB97M-V": {"on_each_member's_sign": {"agree": 2, "disagree": 0}, "on_each_pair's_order": {"agree": 1, "disagree": 0}, "mean_difference": 0.8, "mean_absolute_difference_as_percent_of_the_mean_size": 5.9, "mean_absolute_difference_in_changes_between_members_as_percent_of_their_mean_size": 21.4}}}]}